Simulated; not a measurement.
{"formula": "BiIr2O6", "space_group": "P-31m", "property": "orbital make-up of the electronic states", "method": {"name": "r²SCAN, with Löwdin's projections of the states", "program": "our DFT code", "known_error": "In our tests on 61 crystals, our DFT code and VASP agreed within 0.05 eV on a centre and 1 point on a share nine times in ten, but another choice of orbitals often changes a share by 10 to 60% of itself, and typically moves a centre by 0.1 eV, or by 0.3 for an early metal's d and 0.7 for a metal's p."}, "notes": ["Our DFT code projects the states on free atoms' orbitals, made orthogonal by Löwdin's method, and our own script averages over energy, so counts and shares are approximate.", "A shell's centre is the mean energy of the middle 80% of its filled states, over all its element's atoms, and its marks are the means around their 10% and 90% points. Its count includes its share of the bonds, so a formally empty shell has one too.", "What a shell has below the lowest energy that is counted, as in the 2s bands of N, O and F, is left out, so its count can be short.", "Energies are from the valence-band top, and states are counted down to −12 eV, or −17 for Bi 6s. A shell may have gaps between its marks, so its centre is a mean and needn't be a level. Weight in a distant band can pull a mark far out, and the centre too.", "The shares of the highest filled and the lowest empty state are means over any states that are degenerate with them. Those within 0.3 eV can differ, since a flatter band nearby can outweigh that state.", "The rest of the states lies in shells that aren't named, such as most elements' outer s, or in no orbital, as between the atoms. Most metals' empty p shells aren't projected on, so their neighbours' counts and shares take in part of that weight.", "These states are calculated without spin–orbit coupling, which would split Bi 6p and Ir 5d, and could mix or swap the make-up of the band edges.", "The remaining notes are on the crystal's structure and ground state.", "With spin–orbit coupling a gap in r²SCAN is usually too narrow, so it needn't be nearer the real one than the gap without.", "The magnetic orders were compared without spin–orbit coupling, which is strong on Ir, and can change which is lowest.", "r²SCAN can choose the wrong magnetic order, or give one to a crystal that really has none."], "caution": "The crystal's structure or ground state is in some doubt; see the notes after the results.", "structure": {"cell": {"a": 5.269, "c": 4.805}, "sites": [["Bi", "1a", 0, 0, 0], ["Ir", "2d", "1/3", "2/3", 0.5], ["O", "6k", 0.3668, 0, 0.2805]], "relaxed_in": "r²SCAN", "starting_structure": "a calculated one from the Alexandria database"}, "values": {"filled_shells": {"Bi 6s": {"electrons_per_atom": 1.8, "centre_eV": -9.39, "lower_mark_eV": -11.1, "upper_mark_eV": -2.3}, "Bi 6p": {"electrons_per_atom": 1.2, "centre_eV": -5.22, "lower_mark_eV": -7.7, "upper_mark_eV": -1.0}, "Ir 5d": {"electrons_per_atom": 6.6, "centre_eV": -3.81, "lower_mark_eV": -7.5, "upper_mark_eV": -0.4}, "O 2p": {"electrons_per_atom": 4.9, "centre_eV": -4.63, "lower_mark_eV": -7.4, "upper_mark_eV": -1.5}}, "shares_within_0.3_eV_of_the_valence_band_top_percent": {"Ir 5d": 52, "O 2p": 42, "Bi 6p": 2, "Bi 6s": 1, "the rest": 2}, "shares_within_0.3_eV_of_the_conduction_band_bottom_percent": {"Ir 5d": 55, "O 2p": 40, "Bi 6p": 2, "Bi 6s": 1, "the rest": 3}, "shares_of_the_highest_filled_state_percent": {"O 2p": 45, "Ir 5d": 40, "Bi 6p": 6, "Bi 6s": 6, "the rest": 4}, "shares_of_the_lowest_empty_state_percent": {"Ir 5d": 55, "O 2p": 32, "Bi 6p": 3, "the rest": 10}}, "ground_state": {"method": "r²SCAN", "program": "our DFT code", "energy_above_hull_meV_per_atom": 66, "magnetic_order": "antiferromagnetic"}, "notes_on_the_results": {"notes": ["The remaining notes are on the crystal's structure and ground state.", "Without a U, the gap in r²SCAN of a compound with moments on an open d shell can be several times too narrow."]}, "run_times": {"this_property": ["Our DFT code, r²SCAN single point with density of states (18 atoms, 147 k-points, 864-point k-mesh for the density of states, spin-polarised): 21 s on 16 vCPUs (AMD EPYC)."]}}